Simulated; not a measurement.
{"formula": "Ca5CuAg4", "space_group": "P4/mmm", "property": "electric field gradients and quadrupole couplings", "method": {"name": "r²SCAN", "program": "dft", "known_error": "In our tests on 74 crystals, 83 quadrupole couplings of various elements lay typically 10% from the measured ones, and within 25% four times in five, though small ones can be far off."}, "caution": "Some of these results are doubtful; see the notes after them.", "structure": {"cell": {"a": 3.659, "c": 18.231}, "sites": [["Ca", "1a", 0, 0, 0], ["Ca", "2g", 0, 0, 0.2028], ["Ca", "2g", 0, 0, 0.4062], ["Cu", "1d", 0.5, 0.5, 0.5], ["Ag", "2h", 0.5, 0.5, 0.1016], ["Ag", "2h", 0.5, 0.5, 0.3046]], "relaxed_in": "r²SCAN", "starting_structure": "a calculated one from the Alexandria database"}, "values": {"sites": null}, "ground_state": {"method": "r²SCAN", "program": "dft", "energy_above_hull_meV_per_atom": 50, "magnetic_order": "none"}, "notes_on_the_results": {"notes": ["The gradients are for atoms at rest. Vzz is the tensor's principal value of largest size, in 10²¹ V/m², and η its asymmetry. C_Q is the size of eQVzz/h, for ⁶³Cu, which has spin 3/2 and Q = −220 mb (Stone, IAEA, INDC(NDS)-0833, 2021). A site's number counts its element's sites in the structure's order. None is given as a value, since a gradient at Cu didn't settle.", "The gradient at Cu didn't settle, since its Vzz of about +0.24 changes by 0.20 on a coarser mesh of k-points.", "Vzz at other sites: Ca1 −0.07, Ca2 −0.05, Ca3 +0.37, Ag1 −0.05, Ag2 −0.53. Vzz at Ag is unsure, since it changes much with the k-points.", "At another element's site that isn't called unsure, a coarser mesh of k-points may change the gradient by up to a quarter, or by 0.04 × 10²¹ V/m² where it is small."]}, "run_times": {"this_property": ["r²SCAN single point with electric field gradients, 2 runs (10 atoms): 11 s (864 k-points) and 16 s (1,536 k-points) on 16 vCPUs (AMD EPYC)."]}}